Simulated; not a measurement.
{"formula": "CdZnS2", "space_group": "P3m1", "property": "orbital make-up of the electronic states", "method": {"name": "r²SCAN, with Löwdin's projections of the states", "program": "our DFT code", "known_error": "In our tests on 61 crystals, our DFT code and VASP agreed within 0.05 eV on a centre and 1 point on a share nine times in ten, but another choice of orbitals often changes a share by 10 to 60% of itself, and typically moves a centre by 0.1 eV, or by 0.3 for an early metal's d and 0.7 for a metal's p."}, "notes": ["Our DFT code projects the states on free atoms' orbitals, made orthogonal by Löwdin's method, and our own script averages over energy, so counts and shares are approximate.", "A shell's centre is the mean energy of the middle 80% of its filled states, over all its element's atoms, and its marks are the means around their 10% and 90% points. Its count includes its share of the bonds, so a formally empty shell has one too.", "In our tests against measurement (in arXiv:1505.05245 and arXiv:2007.11150), r²SCAN put the d states of Zn and Cd 1.6 to 3.2 eV too high.", "Energies are from the valence-band top, and states are counted down to −17 eV. A shell may have gaps between its marks, so its centre is a mean and needn't be a level. Weight in a distant band can pull a mark far out, and the centre too.", "The shares of the highest filled and the lowest empty state are means over any states that are degenerate with them. Those within 0.3 eV can differ, since a flatter band nearby can outweigh that state.", "The remaining notes are on the crystal's structure and ground state.", "The gap in r²SCAN is typically 20 to 30% too narrow, by our tests."], "caution": "Some of these results are doubtful; see the notes after them.", "structure": {"cell": {"a": 3.965, "c": 6.576}, "sites": [["Cd", "1a", 0, 0, 0], ["Zn", "1b", "1/3", "2/3", 0.4932], ["S", "1a", 0, 0, 0.3852], ["S", "1b", "1/3", "2/3", 0.8468]], "relaxed_in": "r²SCAN", "starting_structure": "a calculated one from the Materials Project"}, "values": {"filled_shells": {"Cd 4d": {"electrons_per_atom": 10.0, "centre_eV": -7.69, "lower_mark_eV": -7.9, "upper_mark_eV": -7.0}, "Zn 3d": {"electrons_per_atom": 10.0, "centre_eV": -6.16, "lower_mark_eV": -6.4, "upper_mark_eV": -5.5}, "S 3p": {"electrons_per_atom": 5.2, "centre_eV": -2.34, "lower_mark_eV": -5.3, "upper_mark_eV": -0.8}}, "shares_within_0.3_eV_of_the_valence_band_top_percent": {"S 3p": 90, "Cd 4d": 5, "Zn 3d": 2, "the rest": 2}, "shares_within_0.3_eV_of_the_conduction_band_bottom_percent": {"S 3p": 7, "the rest": 93}, "shares_of_the_highest_filled_state_percent": {"S 3p": 91, "Cd 4d": 5, "Zn 3d": 2, "the rest": 1}, "shares_of_the_lowest_empty_state_percent": {"the rest": 100}}, "ground_state": {"method": "r²SCAN", "program": "our DFT code", "energy_above_hull_meV_per_atom": 36, "magnetic_order": "none"}, "notes_on_the_results": {"notes": ["The rest of the states lies in shells that aren't named, such as most elements' outer s, or in no orbital, as between the atoms. At the conduction-band bottom it is so large that the named shells are a poor description. Most metals' empty p shells aren't projected on, so their neighbours' counts and shares take in part of that weight.", "The remaining notes are on the crystal's structure and ground state.", "Another structure of this formula, one built by analogy in space group I-42d, lies 28 meV per atom below the crystal."]}, "run_times": {"this_property": ["Our DFT code, r²SCAN single point with density of states (4 atoms, 196 k-points, 2,304-point k-mesh for the density of states): 20 s on 4 vCPUs (AMD EPYC)."]}}